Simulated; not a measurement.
{"formula": "ZnInAsTe", "space_group": "R3m", "property": "point defect", "of": {"defect": "Sn on In's site"}, "method": {"name": "DD-RSH-CAM supercell at one k-point, with the atoms held where r²SCAN+rVV10 left them after a search in PBEsol, and corrected for its size", "program": "VASP 6.6.1, with our DFT code for the band gap and the permittivities, and pydefect 0.10.1 for the correction", "known_error": "Seventeen donors' levels were 0.19 eV from measured ones on average, but the six deeper than 0.1 eV were 0.4 off and the worst 1.7."}, "notes": ["Charges from +1 to −1 were calculated, in a supercell of 48 atoms whose images lie 11.4 Å apart. There, at one mean-value k-point, away from Γ, VASP relaxed eleven defect structures with PBEsol, and then, with r²SCAN+rVV10, the best at each charge that the defect held. A relaxation stops, often at its first step in the second functional, once it is predicted to gain under 4 meV more in the first or 8 meV in the second, and that gain is counted. One that runs out of steps may have up to 50 meV left. The size correction (after Kumagai and Oba) uses a static permittivity of 12.9.", "Only the nearest neighbours are listed, so longer bonds may be left out.", "A shallow level's depth isn't the hybrid's own, since the model takes its mass and permittivity from the study in r²SCAN.", "The remaining notes are on the crystal's structure and ground state.", "Without spin–orbit coupling, a narrow gap in r²SCAN+rVV10 of a compound of Sb, Te, Hg or Tl can be too wide as well as too narrow.", "With spin–orbit coupling a gap in r²SCAN+rVV10 is usually too narrow, so it needn't be nearer the real one than the gap without."], "values": {"host_band_gap_eV": 1.21, "stable_charges": [1, 0], "transition_levels": [{"charges": "+1/0", "above_valence_band_eV": 1.21, "below_conduction_band_eV": 0.0, "kind": "shallow donor"}]}, "structure": {"cell": {"a": 4.303, "c": 21.095}, "sites": [["Zn", "3a", 0, 0, 0], ["In", "3a", 0, 0, 0.4875], ["As", "3a", 0, 0, 0.1149], ["Te", "3a", 0, 0, 0.6227]], "relaxed_in": "r²SCAN+rVV10", "starting_structure": "a calculated one, made by putting other elements into a structure from the Materials Project or the Crystallography Open Database and relaxing it with the learned potential PET-OMat"}, "ground_state": {"method": "r²SCAN+rVV10", "program": "our DFT code", "energy_above_hull_meV_per_atom": 10, "magnetic_order": "none"}, "notes_on_the_results": {"notes": ["VASP then ran DD-RSH-CAM on two of the defect's structures and on the perfect cell, with the atoms held. Those are the states that were stable in r²SCAN or might become so, and the hybrid hasn't tested any other charge. The valence-band top is the perfect cell's highest level, moved by r²SCAN's step from its k-point to the true top, and the gap of 1.2 eV is DD-RSH-CAM's by our DFT code. These values leave out spin–orbit coupling, which narrows the ground state's gap by 0.19 eV. DD-RSH-CAM's share of exact exchange falls from 100% at short range to 10% at long range, which is the inverse of the crystal's electronic permittivity, and is half way between at 0.4 Å.", "As the Fermi level rises through the gap, the defect's charge goes from +1 to 0. (+1/0) is shallow: no deeper state of its electron was found, and a hydrogen-like model with a calculated band mass of 0.079 free-electron masses binds it by under 0.01 eV. No negative state was found to be stable in the gap.", "Counting from the valence-band top, the study from r²SCAN+rVV10's energies, in HSE06's gap of 1.0 eV, has (+1/0) shallow, under 0.01 eV from the conduction-band bottom by a hydrogen-like model.", "At a charge of +1, it has 3 As at 2.62 Å and 1 Te at 2.85 Å, where In had 3 As at 2.62 Å and 1 Te at 2.85 Å."]}, "run_times": {"this_property": ["Our DFT code, r²SCAN DFPT permittivity and Born charges with their ground state (4 atoms, 392 k-points, further k-points of its own for the field's response): 95 s on 4 vCPUs (AMD EPYC 9R45).", "Our DFT code, RPA@r²SCAN dielectric matrix at one q-point with its ground state (4 atoms, 4 k-points, 1,012 empty bands, 150 eV screening cutoff): 5 s on 16 vCPUs (AMD EPYC).", "Our DFT code, DD-RSH-CAM single point (4 atoms, 196 k-points): 34 s on 16 vCPUs (AMD EPYC).", "Our DFT code, DD-RSH-CAM's screened stand-in single point with band energies (4 atoms, 196 k-points, bands at 2 k-points): 59 s on 16 vCPUs (AMD EPYC).", "Our DFT code, r²SCAN single point, 2 runs (4 atoms): 5 s (108 k-points) and 6 s (392 k-points) on 4 vCPUs.", "Our DFT code, r²SCAN single point with band energies, 5 runs (4 atoms, 196 k-points): from 7 s (bands at 4 k-points) to 19 s (bands at 150 k-points) on 4 vCPUs, summing to 52 s.", "Our DFT code, HSE06 single point with band energies (4 atoms, 196 k-points, bands at 2 k-points): 53 s on 16 vCPUs (AMD EPYC).", "Our DFT code, r²SCAN DFPT Γ-point phonons, permittivity and Born charges with their ground state (4 atoms, 392 k-points, further k-points of its own for the field's response): 73 s on 16 vCPUs (AMD EPYC).", "pydefect, finite-size charge corrections, 15 runs: 2 to 3 s each on 4 vCPUs, summing to 33 s.", "Its runs, timed or not, include those on the perfect crystal, and the semilocal search for the defect's structures."]}}